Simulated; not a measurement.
{"property": "binding energies and charge levels of a defect pair", "host": "wurtzite GaN", "formula": "GaN", "space_group": "P6_3mc", "defect": "Cd on a site of Ga next to Mg on a site of Ga", "symbol": "Cd_Ga–Mg_Ga", "method": "The defects' values and the gaps are calculated by DFT, and not measured. The main ones are the hybrid HSE06's, with r²SCAN's beside them where those were obtained. The program is the DFT code, a plane-wave PAW code, at 420 eV, with one mean-value k-point in each supercell. In every functional the cell is held at r²SCAN's lattice, and the host's sites and the distances between them are r²SCAN's. At each charge r²SCAN relaxed many starts in the small cell (sites, bonds made or broken, spins and random moves), and the best of those in the main cell. HSE06 then relaxed the best few at the charges that might be stable, with further starts where a carrier might settle on one atom. Charged cells have Kumagai and Oba's correction (Phys. Rev. B 89, 195205), by our own code, with the static permittivity. Band edges are the perfect crystal's in the same functional, a hybrid's from a coarse mesh plus r²SCAN's change to a fine one, and they aren't shifted to the measured gap. As a check of the size, r²SCAN's lowest structures were relaxed again in the large cell. There is no spin–orbit coupling, dispersion term or vibrational energy. Each run's spin is collinear and fixed. Open shells with no net spin were tried only on dangling bonds in a covalent crystal, or where some moments had turned over by themselves. Holes on separate anions were mostly tried only with parallel spins, so their net spin is undecided.", "known_error": "Against 60 measured levels of pairs, most of them in Si and none a deep one in an oxide, this method's HSE06 missed by 0.09 eV on average and by at most 0.42, so close levels or spins may be in the wrong order, and 14 of the 60 came out metastable or at or beyond a band's edge. Against 18 measured binding energies HSE06 missed by 0.21 eV on average and by at most 0.74, nearly always binding too strongly. Other functionals' values weren't checked against measurements. Levels in wide-gap oxides and nitrides are probably less sure, since they move with the share of exact exchange. The large cell moved about 95% of r²SCAN's levels and bindings by 0.09 eV or less, though it tends to move a layered host's further. Searching 61 defects again, with three times the random moves, found a lower state in HSE06 for 5 of them, by 0.2 to 0.5 eV, and at 7 of 183 stable charges.", "definitions": "The two parts are nearest neighbours of their kinds of site, and an interstitial lies beside its partner or on an atom beside it. A binding energy is the separate parts' energy less the pair's, so it's positive where they attract. At a fixed charge the parts share it in the cheapest way that their counted states allow, which may leave a hole (h⁺) or an electron (e⁻) to the crystal. At a given Fermi level each has its own stable charge, and electrons come and go at that level. A neutral defect is the lowest of its neutral state and its charged ones with their carriers given to the crystal, at the band's edge or self-trapped. Each charge has the lowest sites, shape and spin that were found for it, so a level may join states on unlike sites. Levels are thermodynamic. Stable charges, structures and unlabelled values are HSE06's. A level at or just beyond an edge is of a localised state, and may lie inside the real gap, above all where HSE06's is too narrow. Another functional's values are for the same charges, from its own valence band, and may lie outside its own gap. They're left out where no such state was obtained in it, or its lowest isn't counted. A state isn't counted if a carrier has over 30% of its weight spread on the far half of the atoms, so shallow, hydrogen-like levels are missing, and such a donor or acceptor shows as charged across the gap. Nor is one in which the host breaks down at an extreme charge, by joining its anions with more holes than the parts bring or by further atoms leaving their sites, though most that have a milder charge's shape do count, as do most pairs with v_O at +2. Such states weren't searched in full. A state's energy is its cell's less the perfect cell's, with its electrons exchanged at the valence band's top and no reservoir for its atoms. Its nearest atoms are in Å from its middle. An atom's moment is the spin in its share of the cell, which can be a neighbour's dangling bond's. A small v is a vacancy.", "notes_with_values_in_HSE06_unless_they_name_another_method": [], "band_gap_eV": {"HSE06": 3.2, "r2SCAN": 2.35}, "binding_energies": {"at_fixed_charge": [{"reaction": "Cd_Ga(0) + Mg_Ga(0) → Cd_Ga–Mg_Ga(0)", "binding_eV": {"HSE06": 0.4}}, {"reaction": "Cd_Ga(0) + Mg_Ga(-1) → Cd_Ga–Mg_Ga(-1)", "binding_eV": {"HSE06": 0.17, "r2SCAN": 0.03, "r2SCAN_in_the_large_cell": 0.04}}, {"reaction": "Cd_Ga(-1) + Mg_Ga(-1) → Cd_Ga–Mg_Ga(-2)", "binding_eV": {"HSE06": -0.5, "r2SCAN": -0.49, "r2SCAN_in_the_large_cell": -0.48}}], "by_fermi_level_in_HSE06": [{"fermi_level": "the valence band's top", "reaction": "Cd_Ga(0) + Mg_Ga(0) → Cd_Ga–Mg_Ga(0)", "binding_eV": {"HSE06": 0.4}}, {"fermi_level": "mid-gap", "reaction": "Cd_Ga(-1) + Mg_Ga(-1) → Cd_Ga–Mg_Ga(-2)", "binding_eV": {"HSE06": -0.5}}, {"fermi_level": "the conduction band's bottom", "reaction": "Cd_Ga(-1) + Mg_Ga(-1) → Cd_Ga–Mg_Ga(-2)", "binding_eV": {"HSE06": -0.5}}], "between_neutral_defects_in_HSE06": {"binding_eV": {"HSE06": 0.4}, "with_their_carriers_in_the_crystal": []}, "further_apart_in_r2SCAN": {"charge": -2, "about": "Some pairings beyond nearest neighbours, on the nearest pair's kinds of site, each relaxed once at its spin, with no search. A negative energy means that it's bound more strongly.", "pairings": [{"sites_apart_Å": 4.5, "energy_above_the_nearest_pair_eV": {"r2SCAN": -0.21}}, {"sites_apart_Å": 4.5, "energy_above_the_nearest_pair_eV": {"r2SCAN": -0.2}}]}}, "stable_charges_in_HSE06": [0, -1, -2], "charge_transition_levels": [{"transition": "(0/-1)", "above_valence_band_eV": {"HSE06": 0.36, "r2SCAN": 0.21, "r2SCAN_in_the_large_cell": 0.18}, "below_conduction_band_in_HSE06_eV": 2.84}, {"transition": "(-1/-2)", "above_valence_band_eV": {"HSE06": 1.14, "r2SCAN": 0.76, "r2SCAN_in_the_large_cell": 0.75}, "below_conduction_band_in_HSE06_eV": 2.06}], "parts_alone": {"Cd_Ga": {"stable_charges_in_HSE06": [0, -1], "charge_transition_levels": [{"transition": "(0/-1)", "above_valence_band_eV": {"HSE06": 0.47, "r2SCAN": 0.24, "r2SCAN_in_the_large_cell": 0.23}, "below_conduction_band_in_HSE06_eV": 2.73}]}, "Mg_Ga": {"stable_charges_in_HSE06": [0, -1], "charge_transition_levels": [{"transition": "(0/-1)", "above_valence_band_eV": {"HSE06": 0.13}, "below_conduction_band_in_HSE06_eV": 3.07}]}}, "states": [{"method": "HSE06", "charge": 1, "stable_for_fermi_levels_eV": null, "net_spin_μB": 3, "structure": "One Mg lies on a 4-fold site of Ga, with 4 N at 2.02 to 2.07 Å. One Cd lies on a 4-fold site of Ga, with 4 N at 2.15 to 2.18 Å. Those two atoms are 3.21 Å apart. Its largest moments, in μB, are 0.62 on N, 0.51 on N, 0.46 on N, 0.42 on N and 0.12 on Cd.", "energy_eV": {"HSE06": -2609.055}, "of_which_Kumagai_Oba_correction_eV": 0.185}, {"method": "HSE06", "charge": 0, "stable_for_fermi_levels_eV": [0.0, 0.36], "net_spin_μB": 2, "structure": "One Mg lies on a 4-fold site of Ga, with 4 N at 2.02 to 2.06 Å. One Cd lies on a 4-fold site of Ga, with 4 N at 2.12 to 2.21 Å. Those two atoms are 3.27 Å apart. Its largest moments, in μB, are 0.65 on N, 0.52 on N, 0.15 on N and 0.12 on N.", "energy_eV": {"HSE06": -2609.186}, "of_which_Kumagai_Oba_correction_eV": 0, "nearest_atoms": ["Mg 0.84 0.49 1.32", "Cd -0.84 -0.49 -1.32", "N 0.77 2.39 0.64", "N 2.45 -0.53 0.65", "N 0.76 0.44 3.35", "N -0.90 -0.52 0.89", "N -0.80 -2.51 -1.97", "N -2.57 0.56 -1.97", "N 0.99 0.57 -1.98"], "next_state_found": {"method": "HSE06", "higher_by_eV": {"HSE06": 0.04}, "net_spin_μB": 2, "structure": "One Mg lies on a 4-fold site of Ga, with 4 N at 2.02 to 2.06 Å. One Cd lies on a 4-fold site of Ga, with 4 N at 2.11 to 2.23 Å. Those two atoms are 3.24 Å apart. Its largest moments, in μB, are 0.62 on N, 0.54 on N and 0.24 on N."}}, {"method": "HSE06", "charge": -1, "stable_for_fermi_levels_eV": [0.36, 1.14], "net_spin_μB": 1, "structure": "One Cd lies on a 4-fold site of Ga, with 4 N at 2.14 to 2.24 Å. One Mg lies on a 4-fold site of Ga, with 4 N at 2.02 to 2.05 Å. Those two atoms are 3.22 Å apart. Its largest moments, in μB, are 0.65 on N.", "energy_eV": {"HSE06": -2608.824}, "of_which_Kumagai_Oba_correction_eV": 0.115, "nearest_atoms": ["Cd -0.81 0.47 -1.31", "Mg 0.81 -0.47 1.31", "N 2.44 0.54 0.66", "N 0.75 -2.38 0.66", "N 0.74 -0.43 3.36", "N -0.94 0.54 0.93", "N 0.96 -0.55 -1.95", "N -2.61 -0.53 -1.94", "N -0.84 2.53 -1.94"], "next_state_found": {"method": "HSE06", "higher_by_eV": {"HSE06": 0.27}, "net_spin_μB": 1, "structure": "One Cd lies on a 4-fold site of Ga, with 4 N at 2.12 to 2.26 Å. One Mg lies on a 4-fold site of Ga, with 4 N at 1.99 to 2.04 Å. Those two atoms are 3.22 Å apart. Its largest moments, in μB, are 0.56 on N and 0.12 on N."}}, {"method": "HSE06", "charge": -2, "stable_for_fermi_levels_eV": [1.14, 3.2], "net_spin_μB": 0, "structure": "One Cd lies on a 4-fold site of Ga, with 4 N at 2.15 to 2.19 Å. One Mg lies on a 4-fold site of Ga, with 4 N at 1.98 to 2.05 Å. Those two atoms are 3.16 Å apart.", "energy_eV": {"HSE06": -2607.685}, "of_which_Kumagai_Oba_correction_eV": 0.565, "nearest_atoms": ["Cd -0.80 0.46 -1.28", "Mg 0.80 -0.46 1.28", "N -0.88 0.51 0.86", "N 2.46 0.51 0.60", "N 0.78 -2.38 0.60", "N 0.79 -0.46 3.34", "N 0.98 -0.56 -2.03", "N -0.81 2.52 -2.04", "N -2.59 -0.55 -2.04"]}], "search": {"charges_tried": [-4, -3, -2, -1, 0, 1, 2, 3, 4, 5, 6], "r2SCAN_relaxations_in_the_small_cell": 442, "r2SCAN_relaxations_in_the_main_cell": 29, "HSE06_relaxations": 25}, "host_crystal": {"lattice": "relaxed in r²SCAN", "primitive_cell_Å": ["3.1830 0.0000 0.0000", "-1.5915 2.7566 0.0000", "0.0000 0.0000 5.1833"], "atoms_Å": ["Ga 0.0000 1.8377 0.0001", "Ga 1.5915 0.9189 2.5917", "N 0.0000 1.8377 1.9530", "N 1.5915 0.9189 4.5447"], "static_permittivity_in_r2SCAN_xx_yy_zz": [9.6, 9.6, 10.6], "supercells": {"small": {"atoms": 72, "nearest_image_Å": 9.9}, "main": {"atoms": 156, "nearest_image_Å": 12.6, "matrix": [[3, -1, 1], [-2, -3, 2], [1, -2, -2]], "k_point": [0.23, 0.27, 0.25]}, "large": {"atoms": 312, "nearest_image_Å": 16.4}}}, "run_times": ["search of many r²SCAN relaxations, four at a time, in the small cell, 15 runs (72 atoms): 239 to 1,115 s each on 16 vCPUs (AMD EPYC).", "r²SCAN relaxation, in the main cell, 34 runs: 49 to 235 s each on 8 vCPUs (AMD EPYC, Intel Xeon).", "HSE06 band edges, in the primitive cell (4 atoms): 11 s on 32 vCPUs (AMD EPYC).", "r²SCAN band edges, in the primitive cell, 2 runs (4 atoms): 6 to 9 s each on 32 vCPUs (AMD EPYC).", "HSE06 relaxation, in the main cell, 26 runs: 6 to 23 s each on one H100.", "r²SCAN relaxation, in the large cell: 58 s on 32 vCPUs (AMD EPYC).", "r²SCAN relaxation, in the large cell, 4 runs: 6 to 12 s each on one H100."]}